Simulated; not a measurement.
{"title": "A matched pair for the selective deposition of HfO₂: Hf(NEtMe)₄, with no inhibitor, on Cu(111) and on bare Al₂O₃", "precursor": "Hf(NEtMe)₄ [tetrakis(ethylmethylamido)hafnium]", "series": ["Selective deposition: each precursor, with no inhibitor, on two surfaces. The first is bare Cu(111), and the second is bare amorphous Al₂O₃", "Selective deposition: Hf(NEtMe)₄ [tetrakis(ethylmethylamido)hafnium], with no inhibitor, on two surfaces. The first is bare Cu(111), and the second is each member in turn"], "method": "Plane-wave PAW DFT, on periodic slabs. Learned potentials quenched any glass and proposed the poses and paths, and r²SCAN+rVV10 refined the lowest, so it gives the structures, bond lengths and charges. The other functionals' energies are single points on those structures, with hybrids only where the slab has a gap. A lower pose or path may exist, and only a few sorts of first reaction were searched.", "known_errors": "Such calculations failed our test of whether they predict a measured selectivity. A kinetic rule, which we fixed beforehand, turned their energies into a call of growth on one surface, on the other, or with no selectivity. It was right for 22 of 50 published cases (44%), where always saying “no selectivity” is right for 25. Of the 25 selective cases it got 6 and had 3 backwards, and it called 9 of the other 25 selective. Where all the functionals agreed it was right for 19 of 38. On 24 further cases it got 11, as does that same guess. This tests the slabs, the energies and that rule together, and says nothing of any one energy's accuracy. The simpler comparisons of rates that are given here weren't tested themselves, and neither they nor the methods' agreement should be read as a forecast of whether or where a film grows. Each surface is one small, ideal patch, which is taken to stay as it is. A rate is that of the most reactive site that was found, however scarce, so a face with few such sites can seem as reactive as one with many. Steps, grain boundaries, dirt, later reactions, the precursor's decomposition in the gas and the growth of nuclei are left out, so a ratio of first steps' rates isn't a film's selectivity. This method's transition states missed our check against measurements: r²SCAN+rVV10 put 18 of 19, mostly of small molecules on silicon and metals, lower against the gas than experiments do, and was off by 0.38 eV on average (76% of their mean size, or 3.7 decades in a rate at 250 °C), and rev-vdW-DF2 by 0.30 eV (59%). A second check judged r²SCAN+rVV10's mean errors by pass marks that we fixed beforehand. Its measurements are mostly of small molecules, and its desorptions mostly of weakly bound ones, near 200 K. The 55 free-energy barriers to desorption from metals were 22% off, mostly too high, which passes, but is no better than guessing one value for all (rev-vdW-DF2 was 30% off, mostly too low, and misses). Without Au and Ag r²SCAN+rVV10's error is 32%, which would miss. The 31 on bare oxides and graphite were 18% off, which passes (rev-vdW-DF2 was 29% off, and misses). The 20 prefactors of desorption were 1.5 decades off, mostly too high, which only just passes, but is no better than guessing one value for all. The 16 free-energy barriers to a first reaction on metals were 26% off, mostly too low, which misses (rev-vdW-DF2 was 26% off, mostly too low, and misses). The 14 free-energy barriers to a layer's decomposition on metals were 51% off, mostly too high, which misses, and is no better than guessing one value for all (rev-vdW-DF2 was 50% off, and misses). The worst was four times too high, in a perfect layer that left its fragments no free site, and 3 more layers gave no value. The 10 chances that a precursor reacts at a collision were 4.2 decades off, too high in 8, which misses, and is no better than guessing one value for all (rev-vdW-DF2 was 4.0 decades off, too high in 8, and misses). About half of those references are our estimates from the dose that saturates a face, whereas the calculation is for its best site. The 12 chances that H₂ or CH₄ reacts at a collision with a metal were 1.6 decades off, too high in 12, which passes (rev-vdW-DF2 was 1.0 decades off, too high in 10, and passes). The 43 full layers' densities were 27% off, which misses. On metals the outcome was right for 42 of 43 molecules that react on heating, and 18 of 27 that leave whole, which misses. Another 5 of its slowest cases hadn't ended. No rate was checked for a precursor of Mo, Ru or Hf, on a native oxide, or for any precursor on a layer. ", "definitions": "Energies are electronic ones, in eV, with no zero-point term. A binding energy, a top and a reaction energy count from the surface and the molecule apart, and are negative where they lie lower. A reaction's top is its highest saddle, or what stands in for one, and its products may lie higher still. Its barrier is that top above the whole molecule's bound state, as it's given. No barrier was searched between that state and the gas or a path's start, so the desorption barrier is taken as the binding's size. A reaction's values are those of the site where its path was followed, and its product may lie lower at another. A table of the fastest reaction's rates takes each method's own fastest at each temperature. A star marks what is bound to the surface, and ·H a molecule or ligand that has taken up a hydrogen.", "rates": {"about": "Rates are by transition-state theory, from each named method's energies on r²SCAN+rVV10's structures, with a value for each temperature. The spread is the range of the methods' logarithms. rev-vdW-DF2 and optB88-vdW are close kin, so their agreement shows little. Gases are ideal, with their translation, rigid rotation, symmetry number and spin. Calculated vibrations are r²SCAN+rVV10's harmonic ones, of the whole molecule and of the surface's light atoms that it engages. A small imaginary one counts as real, and any under 50 cm⁻¹ is raised to that. Estimated vibrations come from a rule of ours, which turns a gas's rigid motions into soft vibrations and is fitted to calculated ones, so their prefactors are only typical ones. On 919 calculated states, most of them outside that fit, it misses the free energy's thermal part by 12% on average (about 13-fold in a rate at 280 °C), and by far more with bulky ligands, so it's shifted to match a like calculated state where there is one. Every site is taken to cover 0.2 nm², to match the calculated one, to ignore its neighbours and to trap each molecule that strikes it while it's empty. Desorption follows from that by detailed balance. “At once” marks a constant over kT/h, about 10¹³ s⁻¹, where this theory fails and no spread is given. A reaction's rate is how fast an unreacted site is converted for good, if that were its only reaction. A product can fall back until its by-product leaves, or until a further step uses it up, which is assumed to take a second. Only the time that a site spends unreacted is counted, so a rate can exceed that step's. An H atom that splits off an arriving molecule on a metal is assumed not to return. The rate includes the wait for a molecule, so it can't exceed the collisions, and methods that all reach that limit may still differ on the barrier. Tunnelling, other conformers and a weakly bound molecule's free gliding are left out, so the spread isn't the whole error. These are single steps on an ideal face, and not rates of growth.", "celsius": [150, 250, 350], "pressures_Pa": {"precursor": 10}}, "surfaces": {"Cu(111)": {"is": "bare Cu(111)", "work_function_eV": {"r²SCAN+rVV10": 4.94}}, "bare Al₂O₃": {"is": "bare amorphous Al₂O₃", "note": "This is one patch of 1.1 nm² of one glass, whose sites differ from each other and from other patches'.", "slab's_band_edges_from_the_vacuum_eV": {"r²SCAN+rVV10": {"highest_filled": -7.2, "lowest_empty": -2.87}, "HSE06-D3(BJ)": {"highest_filled": -8.03, "lowest_empty": -2.64}}}}, "precursor_on_the_clean_surfaces": {"Cu(111)": {"cell": "1.48 nm², 108 atoms before the gas, 3×3 k-points and 510 eV", "whole_molecule": {"held_by": "3 bonds between its Hf and the face's Cu and 2 bonds between its N and the face's Cu", "shortest_distances_Å": {"its Hf to the face's Cu": 3.02, "its N to the face's Cu": 2.22}, "its_most_stretched_bond": "Hf–N, by 4%", "bader_charge_of_the_bound_molecule_e": 0.11, "binding_energy_eV": {"r²SCAN+rVV10": -1.93, "rev-vdW-DF2": -1.32, "optB88-vdW": -1.54, "spread": "0.61 eV (32%)"}, "vibrations": "calculated", "desorption": {"log10_prefactor_per_second_at_250_C": 21.7, "log10_rate_constant_per_second": {"r²SCAN+rVV10": [-0.3, 3.9, 6.7], "rev-vdW-DF2": [6.9, 9.7, 11.6], "optB88-vdW": [4.3, 7.7, 9.9], "spread": [7.2, 5.8, 4.9]}}}, "fastest_reaction_by_r²SCAN+rVV10_at_250_C": {"equation": "Hf(NEtMe)₄ → C₁₂H₃₁HfN₄* + H*, by C–H scission", "doubts": ["Some of these results are doubtful; see the notes after them."], "sort": "scission of one of its C–H bonds", "lengths_at_its_top_Å": {"C–H, parting": 1.64}, "bader_charge_of_the_gas's_atoms_at_its_end_e": 0.3, "barrier_eV": {"r²SCAN+rVV10": 0.6, "rev-vdW-DF2": 0.56, "optB88-vdW": 0.61, "spread": "0.05 eV (8%)"}, "reaction_energy_eV": {"r²SCAN+rVV10": -1.64, "rev-vdW-DF2": -1.05, "optB88-vdW": -1.23, "spread": "0.59 eV (36%)"}, "vibrations": "calculated and estimated", "log10_prefactor_per_second_at_250_C": 13.6, "notes_on_the_results": {"doubts": ["By r²SCAN+rVV10 at 250 °C its H could return within a second, so its rate holds only if that H is carried off."]}}, "log10_rate_of_the_fastest_reaction_per_site_per_second": {"r²SCAN+rVV10": [4.1, 4.1, 4.0], "rev-vdW-DF2": [4.1, 3.6, 2.6], "optB88-vdW": [4.1, 4.0, 3.7], "spread": [0.0, 0.5, 1.4]}, "other_reactions": [{"equation": "Hf(NEtMe)₄ → Hf(NEtMe)₃* + NEtMe*", "doubts": ["Some of these results are doubtful; see the notes after them."], "r²SCAN+rVV10": {"reaction_energy_eV": -2.09}, "notes_on_the_results": {"doubts": ["At 250 °C its product mostly falls back.", "Its reaction energy is that of a lower form of the product, to which no way was calculated."]}}]}, "bare Al₂O₃": {"cell": "1.11 nm², 99 atoms before the gas, 1×1 k-points and 540 eV", "doubts": ["Some of these results are doubtful; see the notes after them."], "whole_molecule": {"held_by": "3 bonds between its N and the face's Al and 2 bonds between its Hf and the face's O", "shortest_distances_Å": {"its N to the face's Al": 1.91, "its Hf to the face's O": 2.17}, "its_most_stretched_bond": "Hf–N, by 16%", "bader_charge_of_the_bound_molecule_e": -0.15, "binding_energy_eV": {"r²SCAN+rVV10": -4.54, "rev-vdW-DF2": -4.11, "optB88-vdW": -4.58, "HSE06-D3(BJ)": -4.66, "ωB97M-V": -4.84, "spread": "0.73 eV (16%)"}, "vibrations": "calculated", "desorption": {"log10_prefactor_per_second_at_250_C": 24.3, "log10_rate_constant_per_second": {"r²SCAN+rVV10": [-27.5, -17.6, -10.8], "rev-vdW-DF2": [-22.4, -13.5, -7.4], "optB88-vdW": [-28.0, -18.0, -11.2], "HSE06-D3(BJ)": [-28.9, -18.7, -11.8], "ωB97M-V": [-31.1, -20.5, -13.3], "spread": [8.7, 7.0, 5.9]}}}, "fastest_reaction_by_r²SCAN+rVV10_at_250_C": {"equation": "Hf(NEtMe)₄ → Hf(NEtMe)₃* + NEtMe*", "doubts": ["Some of these results are doubtful; see the notes after them."], "sort": "scission of its Hf–NEtMe bond", "lengths_at_its_top_Å": {"Hf–N, parting": 4.04, "Hf–O, forming": 2.19, "N–Al, forming": 1.87}, "bader_charge_of_the_gas's_atoms_at_its_end_e": -0.17, "barrier_eV": {"r²SCAN+rVV10": 1.25, "rev-vdW-DF2": 1.11, "optB88-vdW": 1.12, "HSE06-D3(BJ)": 1.21, "ωB97M-V": 1.31, "spread": "0.20 eV (16%)"}, "reaction_energy_eV": {"r²SCAN+rVV10": -3.34, "rev-vdW-DF2": -3.04, "optB88-vdW": -3.5, "HSE06-D3(BJ)": -3.51, "ωB97M-V": -3.57, "spread": "0.53 eV (16%)"}, "vibrations": "calculated and estimated", "log10_prefactor_per_second_at_250_C": 14.4, "notes_on_the_results": {"doubts": ["By r²SCAN+rVV10 at 250 °C its product mostly falls back, so its rate rests on the assumed further step, and would be higher if that is quicker.", "Its top has no imaginary vibration among the atoms that were moved, so it's very flat, or needs more of the face to move.", "On its path the molecule comes near its periodic image, so the values include that contact."]}}, "log10_rate_of_the_fastest_reaction_per_site_per_second": {"r²SCAN+rVV10": [-12.8, -10.1, -8.2], "rev-vdW-DF2": [-11.3, -8.9, -7.2], "optB88-vdW": [-11.4, -9.0, -7.3], "HSE06-D3(BJ)": [-12.2, -9.6, -7.8], "ωB97M-V": [-13.6, -10.7, -8.8], "spread": [2.3, 1.8, 1.6]}, "notes_on_the_results": {"doubts": ["The bound molecule comes within 2.7 Å of its periodic image, so its energy includes that contact.", "The face has rearranged under the bound molecule, in that 1 of its Al–O bonds parted. The binding includes that, and no barrier to it was searched for."]}}}, "comparison": {"about": "These are calculated steps on ideal slabs, and no forecast of whether or where a film grows, even where the methods agree. A rule that we built on such steps called 22 of 50 published cases of selective deposition rightly (44%), where always saying “no selectivity” gets 25. What follows comes from the same states as the rates above. The precursor's uptake is how often an empty site gains it for at least a second. Where the bound molecule stays that long, every collision is assumed to count, less any that a calculated saddle before that state turns back. Otherwise it's the collisions times the chance of its likeliest reaction that leaves its central atom there. It has a range where a product can fall back or carry that atom off, or where the whole molecule, if it ignored its neighbours, would fill most sites but leaves within a second, as the further step that uses that state up takes a second or no time. Where r²SCAN+rVV10 has a by-product leave within that second, its calculated exit is the further step, and gives no range.", "log10_of_the_precursor's_uptake_on_Cu(111)_over_that_on_bare Al₂O₃": {"r²SCAN+rVV10": [0.0, 0.0, 0.0], "rev-vdW-DF2": [0.0, -0.4, -1.5], "optB88-vdW": [0.0, 0.0, -0.3], "spread": [0.0, 0.4, 1.5]}, "at_250_C": "By r²SCAN+rVV10, on Cu(111) the precursor is taken up by reacting (Hf(NEtMe)₄ → C₁₂H₃₁HfN₄* + H*, by C–H scission), at about 10^4 s⁻¹. On Cu(111) that holds only if the H that it loses doesn't return. On bare Al₂O₃ the precursor binds by 4.5 eV and stays, and is assumed to be taken up at every collision, which is an upper limit, as any barrier on its way in is left out. On bare Al₂O₃ the face has to rearrange to reach its bound state. Its calculated uptake is within tenfold on the two by all 3 methods. It's over 1 s⁻¹ on both by all 3 methods."}, "run_times": {"about": "Measured hours of all the calculations that this pair draws on, most of which other records share. A card is a GPU.", "programs": ["dft", "dft", "PET-MAD-S 1.6.0", "simple-dftd3 1.7"], "r²SCAN+rVV10": {"core_hours": 1129.99}, "rev-vdW-DF2": {"core_hours": 53.61}, "optB88-vdW": {"core_hours": 48.57}, "HSE06-D3(BJ)": {"core_hours": 7.62}, "ωB97M-V": {"core_hours": 15.53, "card_hours": 0.01}, "searches, and other runs": {"core_hours": 169.13, "card_hours": 0.07}}}